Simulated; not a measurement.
{"formula": "CuSiAsS", "space_group": "R3m", "property": "dielectric response", "method": {"name": "r²SCAN perturbation theory, at 0 K", "program": "dft"}, "notes": ["In our tests on crystals that have gaps under 1.5 eV and no Pb or Bi, the electronic permittivity was up to 40% off.", "Our six compounds of Cu had electronic permittivities 15 to 38% too high.", "The indices and the reflectance, at normal incidence, hold well below the gap and above the vibrations, and the polarisability is by Clausius and Mossotti's relation. A single permittivity is a mean over directions, and the single index and the reflectance follow from the mean electronic permittivity. The principal indices are listed lowest first, and the birefringence is their spread.", "Tensors have x along a and y in the plane of a and b, and a Born tensor is that of the atom at its site's listed position, with a row for each direction of the field.", "The listed frequencies are harmonic, at Γ and transverse, with each degenerate set given once. Stability away from Γ wasn't calculated.", "The static permittivity is for a cell that keeps its shape, so it leaves out any part from a piezoelectric strain.", "The remaining notes are on the crystal's structure and ground state.", "r²SCAN puts Cu's and Ag's filled d levels too high, so such a compound's gap is typically 0.6 to 1.1 eV too narrow, and can close."], "caution": "Some of these results are doubtful; see the notes after them.", "structure": {"cell": {"a": 3.774, "c": 18.503}, "sites": [["Cu", "3a", 0, 0, 0], ["Si", "3a", 0, 0, 0.4824], ["As", "3a", 0, 0, 0.8708], ["S", "3a", 0, 0, 0.3686]], "relaxed_in": "r²SCAN", "starting_structure": "a guess, made by putting other elements into another crystal's structure, and relaxing or resizing it with learned potentials"}, "values": {"static_permittivity": 11.6, "electronic_permittivity": 10.3, "ionic_permittivity": 1.27, "refractive_index": 3.21, "principal_refractive_indices": [3.194, 3.194, 3.245], "birefringence": 0.051, "reflectance_below_the_gap": 0.276, "electronic_polarisability_Å3_per_formula_unit": 13.7, "static_permittivity_tensor": [[11.6, 0, 0], [0, 11.6, 0], [0, 0, 11.6]], "electronic_permittivity_tensor": [[10.2, 0, 0], [0, 10.2, 0], [0, 0, 10.5]], "born_charges_e": [{"site": "Cu", "mean": 0.54, "tensor": [[0.64, 0, 0], [0, 0.64, 0], [0, 0, 0.34]]}, {"site": "Si", "mean": 2.07, "tensor": [[2.13, 0, 0], [0, 2.13, 0], [0, 0, 1.94]]}, {"site": "As", "mean": -1.04, "tensor": [[-1.7, 0, 0], [0, -1.7, 0], [0, 0, 0.3]]}, {"site": "S", "mean": -1.58, "tensor": [[-1.08, 0, 0], [0, -1.08, 0], [0, 0, -2.58]]}], "infrared_active_frequencies_cm-1": [77, 165, 262, 290, 369, 561], "permittivity_that_each_adds": [0.07, 0.04, 0.18, 0.1, 0.68, 0.21], "other_optical_frequencies_cm-1": [], "highest_polar_longitudinal_frequency_cm-1": 577}, "ground_state": {"method": "r²SCAN", "program": "dft", "energy_above_hull_meV_per_atom": 0, "magnetic_order": "none"}, "notes_on_the_results": {"notes": ["The k-mesh may be coarse for the vibrations. It wasn't refined further, since a small error in their forces would change the static permittivity by under 4%.", "The least direct gap is only 0.62 eV in r²SCAN, whose gaps are usually too narrow, so the electronic permittivity and the figures that follow from it may be too large. In our tests r²SCAN's ε∞ was 7% above measurement in GaAs, but 29% in Cu₂O, whose band edge has d states.", "Of the 1.27 that the ions add to the mean permittivity, 0.68 comes from the vibration at 369 cm⁻¹ (kinetic energy 74% Si and 25% As), 0.21 from that at 561 cm⁻¹ (67% Si and 31% S) and 0.18 from that at 262 cm⁻¹ (72% S and 27% Cu). The polar vibrations' mean frequency, weighted by what each adds and taken over inverse squares, is 237 cm⁻¹.", "The lowest optical vibration's kinetic energy is 41% Cu, 36% As, 12% Si and 11% S, and the highest one's 67% Si and 31% S."], "on_the_method": {"known_error": "In our tests against measurements, in r²SCAN, electronic permittivities over 5, in transition metals' compounds, were typically 16% too high (12 crystals), and static ones under 20 in those compounds were 13% off (10, mostly measured at room temperature)."}}, "run_times": {"this_property": ["r²SCAN DFPT Γ-point phonons, permittivity and Born charges with their ground state (4 atoms, 500 k-points, 500-point k-mesh for the density and further k-points of its own for the field's response): 28 s on 16 vCPUs (AMD EPYC)."]}}